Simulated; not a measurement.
{"material": "amorphous SiO₂/largely crystalline HfO₂ with an oxide layer of 50% Pb and 50% Ti", "family": "dipole layers between amorphous silica and largely crystalline hafnia", "design": {"dopant": "Ti", "codopant": "Pb", "share": 50}, "added_cations_1e14_per_cm2": {"Pb": 3.63, "Ti": 3.63}, "method": "Learned potentials made this structure. NEP89 quenched the two films, and PET-MAD relaxed them, and then, with every mass set to 25 u, melted the middle of the stack at 5000 K, held it at 3200 K for 4.5 ps, cooled it to 1400 K in 9 ps and then to 100 K, and relaxed it. r²SCAN at 500 eV (PAW, Γ point, dipole correction) then relaxed it for up to 12 steps, towards 0.12 eV/Å. Atoms tagged 0 stayed where the potentials put them, and those tagged 2 moved as one body. The undoped stacks' and crystalline oxides' values were calculated beforehand in the DFT code, with the same PAW files. A threshold shift is the vacuum step of a blank, which is the same stack with a layer of HfO₂, less this stack's.", "check_against_measurements": "This method missed its check: for six elements, differences between mean shifts were 0.32 V off, where 0.25 was allowed and predicting no change gives 0.44. That supports a large change's direction, and not its size. The other quantities are unchecked. No measured shift was compared for Pb. Measured with Ti alone, in other stacks: about +0.25 V for 1 nm of its oxide (Maeng et al., Applied Physics Letters 96, 082905, 2010).", "limits": "There is no silicon channel, gate metal or fixed charge, and the layer was put at the interface by hand. The potentials have no explicit long-range electrostatics. PET-MAD's energies favour large dipoles more than r²SCAN's do, so it probably exaggerates differences between layers. The slab's free faces can set its gap. The melt's height is fixed by an assumed volume for each oxide, which the added thickness mostly repeats.", "note": "This is one small glass. Its step scatters from glass to glass by 0.6 to 1.2 V, depending on the layer, so only the mean of many is a prediction. A state's shares are as the DFT code divides it among the atoms, and another division would give other shares.", "zero_of_the_shifts": "The blank only adds HfO₂ to HfO₂, which should shift nothing, yet its vacuum step lies 0.26 ± 0.05 V from that of the stack with no layer, for an unknown cause. So the zero of these shifts is unsure by about that much, and those from the blank were mostly more negative than the measured ones.", "threshold_shift_of_all_cells_V": {"mean": -0.456, "standard_error": 0.061, "cells": 127, "mean_from_the_stack_with_no_layer": -0.196}, "r2SCAN": {"vacuum_step_hafnia_less_silica_eV": -0.98, "slab_gap_eV": 3.244, "highest_filled_state_shares": {"O": 0.94, "Si": 0.0, "Hf": 0.04, "Pb": 0.01, "Ti": 0.0}, "lowest_empty_state_shares": {"O": 0.2, "Si": 0.01, "Hf": 0.01, "Pb": 0.01, "Ti": 0.77}, "threshold_shift_V": -0.628, "largest_force_left_eV_per_angstrom": 0.185, "dopants": {"Pb": {"effective_coordination_number": 3.17, "oxygen_bond_angstrom": 2.343, "share_of_its_oxygens_on_Si": 0.5, "share_of_its_oxygens_on_Hf": 0.33}, "Ti": {"effective_coordination_number": 4.12, "oxygen_bond_angstrom": 1.855, "share_of_its_oxygens_on_Si": 0.27, "share_of_its_oxygens_on_Hf": 0.6}}, "Si_O_Si_bridges": 43, "oxygens_on_one_Si": 10, "O_O_bonds": 0}, "structure_from_the_learned_potentials": {"cell_angstrom": [10.5, 10.5, 29.0], "elements": "O O O Si O Si O Si O O O Si Si O Si O Si O O Si O O O Si Si O O O Si Si O Si O Si O Si O Si O Si O O Si O Si O O O O Si O O O O O O O O O O Si O Si O Si O O O O O Si O Hf Hf O Hf O O O O O O Hf O Hf Hf O Hf O Hf O O O O O Hf Hf Hf O O Hf O Hf O O O O Hf Hf O O O Hf O O O Hf O O Hf O O O Hf O O O O O O Hf O Hf O O O Hf O O Hf O O Hf O O O Pb O Pb O Ti O O O O O Ti O Ti O O Pb Ti Pb", "tags": "11101001101000111110100100000011100101010110010010110101001111001000111022211212212212111122111211121212112121212212112221222121211121221212122111111111111111111111", "positions_angstrom": [[2.693, 5.474, 9.738], [8.898, 2.89, 15.186], [4.442, 0.613, 9.746], [3.048, 6.274, 8.371], [5.724, 5.971, 9.844], [3.704, 4.766, 5.905], [3.866, 1.414, 7.416], [3.02, 1.087, 10.371], [3.121, 1.257, 12.015], [5.513, 8.206, 5.291], [8.944, 5.375, 12.336], [8.765, 9.824, 6.223], [5.03, 0.634, 8.233], [2.208, 0.648, 5.467], [1.282, 7.636, 12.78], [5.889, 9.788, 12.111], [5.654, 7.294, 8.906], [8.26, 8.605, 11.395], [8.443, 1.533, 9.764], [8.962, 6.721, 6.415], [4.105, 5.811, 11.957], [8.94, 5.704, 7.694], [10.147, 10.12, 5.379], [2.66, 5.446, 11.342], [7.987, 1.631, 8.21], [7.657, 6.452, 5.444], [0.04, 3.918, 8.852], [5.44, 9.821, 7.341], [5.764, 9.775, 5.734], [8.961, 4.293, 8.491], [2.579, 8.375, 13.396], [6.645, 8.606, 11.372], [0.389, 1.4, 8.604], [3.611, 1.467, 5.815], [2.461, 5.691, 5.302], [5.628, 5.869, 11.46], [8.666, 0.412, 7.413], [9.134, 1.778, 11.206], [1.766, 6.825, 7.549], [0.75, 10.358, 8.942], [6.324, 6.992, 7.488], [8.211, 4.423, 9.921], [3.333, 1.987, 16.324], [6.371, 1.542, 8.283], [6.106, 6.777, 5.883], [9.346, 0.376, 11.952], [8.414, 3.063, 7.561], [5.112, 5.533, 5.479], [1.999, 10.384, 9.99], [1.471, 6.856, 5.94], [6.245, 8.516, 9.775], [10.102, 9.538, 9.735], [4.819, 0.511, 5.139], [1.825, 1.335, 16.422], [8.879, 8.308, 6.82], [6.436, 4.563, 11.904], [3.632, 4.993, 7.526], [3.628, 3.132, 5.493], [0.837, 2.258, 13.931], [0.121, 2.426, 10.999], [9.624, 9.422, 11.291], [6.26, 7.2, 12.119], [1.202, 9.896, 5.885], [1.726, 8.403, 5.406], [8.021, 4.338, 11.557], [1.096, 9.805, 7.49], [4.09, 7.516, 8.569], [7.354, 10.024, 5.407], [8.257, 2.804, 12.055], [2.4, 2.5, 9.782], [0.782, 2.662, 9.533], [10.402, 6.494, 5.673], [4.102, 9.378, 23.427], [9.359, 9.373, 23.439], [5.249, 0.625, 23.861], [3.138, 9.42, 19.708], [6.896, 4.162, 20.125], [0.323, 2.373, 22.043], [1.752, 0.553, 20.19], [5.574, 5.877, 22.042], [5.245, 4.128, 23.856], [7.104, 9.252, 18.034], [4.098, 5.875, 23.427], [8.105, 2.373, 21.856], [5.655, 0.415, 18.004], [1.44, 0.625, 22.325], [3.668, 3.028, 17.569], [0.445, 7.565, 18.514], [4.476, 0.849, 16.436], [8.335, 5.882, 19.754], [0.326, 9.375, 22.044], [8.1, 5.877, 21.856], [4.542, 9.164, 18.135], [4.414, 5.99, 18.086], [1.679, 4.22, 20.2], [1.435, 7.624, 22.321], [5.633, 4.277, 18.316], [2.928, 2.455, 19.668], [6.914, 5.942, 18.291], [2.809, 0.63, 23.8], [0.56, 0.504, 18.328], [0.002, 7.62, 23.854], [3.087, 5.844, 19.744], [5.244, 7.626, 23.858], [4.238, 7.594, 20.092], [4.208, 4.07, 19.846], [8.063, 0.626, 23.818], [5.642, 7.558, 18.662], [4.099, 2.375, 23.429], [4.161, 0.81, 19.417], [2.848, 5.872, 21.838], [0.874, 7.526, 16.528], [1.436, 4.123, 22.322], [2.854, 9.386, 21.839], [9.671, 5.94, 18.206], [5.58, 9.378, 22.048], [8.116, 2.407, 19.729], [1.709, 5.782, 18.236], [2.805, 4.126, 23.795], [9.357, 2.371, 23.439], [0.32, 5.872, 22.039], [9.455, 7.672, 20.019], [8.06, 7.626, 23.812], [6.69, 4.126, 22.338], [0.002, 4.122, 23.857], [9.442, 0.737, 19.586], [2.852, 2.373, 21.838], [8.958, 2.991, 17.88], [2.806, 7.627, 23.79], [6.961, 0.517, 20.155], [8.346, 9.406, 19.773], [0.51, 6.904, 14.017], [9.354, 5.871, 23.438], [6.946, 7.707, 20.212], [8.059, 4.124, 23.812], [8.109, 9.383, 21.857], [0.269, 4.218, 18.527], [0.006, 0.622, 23.859], [1.739, 9.371, 18.262], [6.694, 0.626, 22.342], [6.495, 2.32, 18.387], [5.579, 2.375, 22.048], [6.689, 7.626, 22.339], [9.431, 4.106, 20.061], [0.63, 4.001, 16.366], [6.434, 3.923, 16.423], [8.944, 6.037, 14.381], [1.574, 6.58, 11.625], [2.124, 5.836, 15.885], [1.171, 2.394, 18.606], [2.415, 2.608, 13.194], [2.285, 4.088, 12.165], [9.674, 9.244, 18.053], [3.376, 2.636, 14.764], [7.173, 0.79, 16.428], [0.261, 8.754, 12.2], [8.484, 9.926, 16.644], [8.773, 8.897, 15.315], [0.116, 2.41, 15.625], [1.729, 7.595, 20.148], [9.912, 0.753, 16.532], [0.708, 9.22, 15.163], [7.663, 2.657, 16.536], [4.268, 9.972, 13.534]]}, "structure_after_r2SCAN": {"cell_angstrom": [10.5, 10.5, 29.0], "elements": "O O O Si O Si O Si O O O Si Si O Si O Si O O Si O O O Si Si O O O Si Si O Si O Si O Si O Si O Si O O Si O Si O O O O Si O O O O O O O O O O Si O Si O Si O O O O O Si O Hf Hf O Hf O O O O O O Hf O Hf Hf O Hf O Hf O O O O O Hf Hf Hf O O Hf O Hf O O O O Hf Hf O O O Hf O O O Hf O O Hf O O O Hf O O O O O O Hf O Hf O O O Hf O O Hf O O Hf O O O Pb O Pb O Ti O O O O O Ti O Ti O O Pb Ti Pb", "tags": "11101001101000111110100100000011100101010110010010110101001111001000111022211212212212111122111211121212112121212212112221222121211121221212122111111111111111111111", "positions_angstrom": [[2.64, 5.518, 9.721], [8.781, 3.766, 14.9], [4.446, 0.652, 9.751], [3.048, 6.274, 8.371], [5.756, 6.006, 9.859], [3.704, 4.766, 5.905], [3.866, 1.414, 7.416], [3.027, 1.163, 10.356], [3.073, 1.442, 11.988], [5.513, 8.206, 5.291], [9.104, 5.47, 12.198], [8.765, 9.824, 6.223], [5.03, 0.634, 8.233], [2.208, 0.648, 5.467], [1.37, 7.819, 12.803], [5.849, 9.913, 12.063], [5.655, 7.314, 8.906], [8.197, 8.668, 11.386], [8.461, 1.548, 9.761], [8.962, 6.721, 6.415], [4.149, 5.628, 11.947], [8.94, 5.704, 7.694], [10.147, 10.12, 5.379], [2.666, 5.662, 11.306], [7.987, 1.631, 8.21], [7.657, 6.452, 5.444], [0.04, 3.918, 8.852], [5.44, 9.821, 7.341], [5.764, 9.775, 5.734], [8.961, 4.293, 8.491], [2.455, 8.752, 13.571], [6.578, 8.697, 11.352], [0.401, 1.403, 8.583], [3.611, 1.467, 5.815], [2.461, 5.691, 5.302], [5.659, 5.903, 11.476], [8.666, 0.412, 7.413], [9.162, 1.816, 11.194], [1.766, 6.825, 7.549], [0.766, 10.368, 8.95], [6.324, 6.992, 7.488], [8.197, 4.432, 9.899], [3.183, 2.695, 16.086], [6.371, 1.542, 8.283], [6.106, 6.777, 5.883], [9.334, 0.422, 11.965], [8.414, 3.063, 7.561], [5.112, 5.533, 5.479], [2.015, 10.439, 9.997], [1.471, 6.856, 5.94], [6.212, 8.57, 9.75], [10.136, 9.548, 9.782], [4.819, 0.511, 5.139], [1.69, 2.03, 16.255], [8.879, 8.308, 6.82], [6.57, 4.692, 11.974], [3.632, 4.993, 7.526], [3.628, 3.132, 5.493], [0.638, 2.606, 13.766], [0.179, 2.395, 10.977], [9.58, 9.457, 11.315], [6.131, 7.315, 12.107], [1.202, 9.896, 5.885], [1.726, 8.403, 5.406], [8.118, 4.419, 11.542], [1.096, 9.805, 7.49], [4.09, 7.516, 8.569], [7.354, 10.024, 5.407], [8.335, 2.881, 12.04], [2.421, 2.556, 9.717], [0.803, 2.672, 9.497], [10.402, 6.494, 5.673], [3.936, 10.187, 23.121], [9.193, 10.182, 23.133], [5.083, 1.434, 23.555], [2.974, 10.204, 19.412], [6.738, 4.979, 19.824], [0.156, 3.182, 21.736], [1.58, 1.325, 19.883], [5.408, 6.686, 21.736], [5.079, 4.937, 23.55], [6.967, 10.038, 17.737], [3.932, 6.683, 23.12], [7.939, 3.182, 21.55], [5.543, 1.211, 17.786], [1.274, 1.434, 22.018], [3.489, 3.801, 17.271], [0.297, 8.354, 18.137], [4.36, 1.604, 16.198], [8.187, 6.689, 19.444], [0.159, 10.184, 21.738], [7.934, 6.686, 21.549], [4.408, 9.972, 17.881], [4.255, 6.795, 17.81], [1.522, 5.036, 19.899], [1.269, 8.433, 22.014], [5.485, 5.086, 18.034], [2.767, 3.262, 19.37], [6.759, 6.746, 17.989], [2.643, 1.439, 23.494], [0.434, 1.279, 18.048], [-0.164, 8.428, 23.548], [2.92, 6.655, 19.452], [5.078, 8.434, 23.552], [4.086, 8.391, 19.818], [4.045, 4.87, 19.541], [7.897, 1.434, 23.512], [5.485, 8.357, 18.388], [3.933, 3.183, 23.123], [3.989, 1.618, 19.135], [2.682, 6.68, 21.531], [0.723, 8.31, 16.122], [1.27, 4.932, 22.016], [2.688, 10.195, 21.533], [9.507, 6.726, 17.88], [5.414, 10.187, 21.741], [7.975, 3.219, 19.425], [1.54, 6.594, 17.949], [2.639, 4.935, 23.489], [9.191, 3.18, 23.133], [0.154, 6.681, 21.733], [9.312, 8.471, 19.678], [7.893, 8.435, 23.506], [6.524, 4.935, 22.032], [-0.164, 4.931, 23.55], [9.264, 1.543, 19.281], [2.686, 3.182, 21.532], [8.792, 3.811, 17.572], [2.64, 8.436, 23.484], [6.776, 1.301, 19.828], [8.207, 10.202, 19.468], [0.748, 6.711, 13.803], [9.188, 6.68, 23.132], [6.798, 8.509, 19.918], [7.893, 4.933, 23.506], [7.943, 10.192, 21.55], [0.123, 5.023, 18.222], [-0.16, 1.431, 23.553], [1.608, 10.139, 17.94], [6.528, 1.435, 22.035], [6.343, 3.14, 18.102], [5.413, 3.184, 21.742], [6.523, 8.435, 22.033], [9.274, 4.908, 19.756], [0.543, 4.72, 16.084], [6.266, 4.713, 16.125], [9.042, 6.218, 14.226], [1.992, 7.099, 11.513], [2.18, 6.591, 15.645], [0.982, 3.19, 18.358], [2.199, 2.922, 12.988], [1.941, 4.418, 12.031], [9.543, 10.057, 17.744], [3.177, 3.223, 14.486], [7.029, 1.605, 16.16], [0.142, 8.781, 12.326], [8.332, 10.724, 16.352], [8.656, 9.747, 15.013], [-0.029, 3.134, 15.404], [1.562, 8.406, 19.828], [9.745, 1.577, 16.271], [0.587, 10.058, 14.802], [7.499, 3.459, 16.241], [4.303, 10.298, 13.518]]}, "run_times": ["melt and quench of 2 cells with the learned potential PET-MAD, 64 runs (164 atoms): 3,334 to 6,077 s each on 4 vCPUs (AMD EPYC).", "r²SCAN relaxation, 127 runs (164 atoms): 115 to 1,108 s each on 16 vCPUs (AMD EPYC, Intel Xeon).", "HSE06 single point, 4 runs (164 atoms): 477 to 693 s each on 16 vCPUs (AMD EPYC)."]}